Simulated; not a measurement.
{"formula": "Ca5Si2O8(CO3)", "space_group": "P2_1/c", "property": "point defect", "of": {"defect": "La on Ca's site", "site": ["Ca", "4e", 0.0445, 0.0608, 0.2602]}, "method": {"name": "r²SCAN supercell at one k-point, searched from several starting structures in PBEsol, corrected for its size, and set against HSE06's band edges", "program": "VASP 6.6.1, with our DFT code for the band edges and the permittivity, and pydefect 0.10.1 for the correction"}, "notes": ["Where La has a partly filled d or f shell, its levels are less sure, since r²SCAN misplaces such a shell.", "This La has its usual valence at a charge of +1, so at −1 the last electrons may be trapped on the host's atoms beside it. Only the nearest neighbours are listed, so longer bonds may be left out. HSE06 often makes so wide a gap too narrow, by a few tenths of an eV or, in the widest, by over 2 eV, so levels may lie further from one edge or both than is given, and one just inside the true gap may be missed. The edges' error also passes into the formation energies of charged states, and of those with a shallow or localised carrier.", "The remaining notes are on the crystal's structure and ground state.", "The gap in r²SCAN is typically 20 to 30% too narrow, by our tests."], "structure": {"cell": {"a": 14.145, "b": 6.687, "c": 10.456, "beta": 101.35}, "sites": [["Ca", "4e", 0.0445, 0.0608, 0.2602], ["Ca", "4e", 0.111, 0.7418, 0.0323], ["Ca", "4e", 0.3262, 0.0082, 0.1333], ["Ca", "4e", 0.3308, 0.0086, 0.5458], ["Ca", "4e", 0.4264, 0.6599, 0.3595], ["Si", "4e", 0.1044, 0.2497, 0.0266], ["Si", "4e", 0.4434, 0.223, 0.3666], ["C", "4e", 0.2196, 0.6994, 0.3114], ["O", "4e", 0.0305, 0.1617, 0.8991], ["O", "4e", 0.0337, 0.1523, 0.6162], ["O", "4e", 0.1288, 0.7181, 0.2924], ["O", "4e", 0.1653, 0.0686, 0.1095], ["O", "4e", 0.17, 0.0766, 0.4769], ["O", "4e", 0.2638, 0.6974, 0.2141], ["O", "4e", 0.2703, 0.688, 0.4289], ["O", "4e", 0.3887, 0.1667, 0.7349], ["O", "4e", 0.4031, 0.505, 0.8607], ["O", "4e", 0.418, 0.1641, 0.9948], ["O", "4e", 0.4406, 0.7415, 0.1265]], "relaxed_in": "r²SCAN", "starting_structure": "a measured one from the Crystallography Open Database"}, "values": {"host_band_gap_eV": 6.39, "stable_charges": [1, -1], "transition_levels": [{"charges": "+1/-1", "above_valence_band_eV": 4.81, "below_conduction_band_eV": 1.58}], "formation_energy_with_fermi_level_at_valence_band_top_eV": {"+1": -2.86, "0": 2.1, "-1": 6.77}, "formation_energy_with_fermi_level_in_mid_gap_eV": 0.34, "growth_for_these_energies": {"favours_the_defect": "most", "chemical_potentials_from_elements_at_0_K_eV": {"La": -4.97, "Ca": -3.55}, "in_equilibrium_with": ["elemental C", "solid CaO from the Materials Project", "solid La₂O₂(CO₃) from the Materials Project", "solid CaLa₄Si₃O₁₃ from the Materials Project"]}, "capture_of_a_carrier": {"charge_before": -1, "captures": "hole", "zero_phonon_line_eV": 4.67, "relaxation_energy_eV": 1.94, "mean_phonon_energy_meV": 90, "huang_rhys_factor": 21.5, "classical_barrier_to_nonradiative_capture_eV": 0.96, "emission_peak_if_radiative_eV": 2.73, "emission_width_at_300_K_eV": 1.01}}, "ground_state": {"method": "r²SCAN", "program": "our DFT code", "energy_above_hull_meV_per_atom": 0, "magnetic_order": "none"}, "notes_on_the_results": {"notes": ["Charges from +1 to −1 were calculated, in a supercell of 152 atoms whose images lie 12.4 Å apart. There, at one mean-value k-point, away from Γ, VASP relaxed 13 defect structures with PBEsol, and then, with r²SCAN, the best at each charge that the defect held. A relaxation stops, often at its first step in the second functional, once it is predicted to gain under 4 meV more in the first or 8 meV in the second, and that gain is counted. One that runs out of steps may have up to 50 meV left. The size correction (after Kumagai and Oba) uses a static permittivity of 8.6 to 11.8 by axis. Of three sites it is on the one that is lowest at a charge of +1, by 0.12 and 0.55 eV in PBEsol. Its other charges were started only there, and on another site its levels may differ. Of the five sites that Ca has, only three were calculated.", "Aligned by the mean electrostatic potential, HSE06's valence-band top lies 0.78 eV below r²SCAN's, and its conduction-band bottom 0.29 eV above r²SCAN's, whose gap is 5.32 eV with the supercell's settings. Unless it is said below, a deep level stays put while those edges move, so its depth changes by that edge's shift.", "The level (+1/−1) takes more than one electron at once (negative U), and there the charge 0 lies 0.14 eV higher.", "At a charge of +1, it has 8 O at 2.36 to 2.60 Å, where Ca had 8 O at 2.33 to 2.62 Å. At a charge of −1, it has 7 O at 2.40 to 2.56 Å and 1 C at 2.75 Å, where Ca had 8 O at 2.33 to 2.62 Å (of which 1 O is now 2.99 Å away), and lies 0.4 Å off the site.", "At a charge of −1 the defect can capture a hole from the valence-band top, which frees 4.67 eV. The atoms then move, by 3.7 amu^½ Å in mass-weighted distance, and give 1.94 eV to phonons, so the emission peaks at 2.73 eV. Of that relaxation, 0.35 eV is the correction for the cell's size, mostly for the ions' polarisation beyond it. The motion and its forces are only those within the cell. By the forces that set off that motion, the phonons' mean energy is 90 meV, and so the Huang–Rhys factor is 22. That makes the band 0.98 eV wide at half its height in the cold, and 1.01 eV at 300 K. The two states' parabolas cross 0.96 eV up, which is the classical barrier to capture without light. Any error in HSE06's gap passes into these energies. This capture is at the level (0/−1), 4.67 eV above the valence-band top and 1.72 eV below the conduction-band bottom. That isn't among the levels above, since the state at a charge of 0 misses being stable by 0.14 eV where it comes nearest. In that state, with one unpaired electron and 52% of the atoms' spin on one C, it has 8 O at 2.40 to 2.71 Å, where Ca had 8 O at 2.33 to 2.62 Å. Stiff modes rule the phonons' mean energy, so the Huang–Rhys factor is a lower bound. The hole is taken from its band's edge, though by this method it first traps itself in this crystal, by 0.97 eV, which would lower the zero-phonon line by as much. In our tests in GaN, this method's emission peaks were 0.15 to 0.9 eV too low.", "O₂ is taken as no richer than at 1000 K and 1 bar, and all else is at 0 K. With the Fermi level less than 2.86 eV above the valence-band top its energy is below zero, so it would form until it had pushed the Fermi level back."], "on_the_method": {"known_error": "Twenty donors' levels were 0.15 eV from measured ones on average, but the seven deeper than 0.1 eV were 0.4 off and the worst 1.4; formation energies were 0.5 eV off for Schottky and Frenkel pairs, nearly all in halides, and a like calculation of neutral oxygen vacancies was 0.8 eV off."}}, "run_times": {"this_property": ["Our DFT code, r²SCAN single point (76 atoms, 12 k-points): 11 s on 16 vCPUs (AMD EPYC).", "Our DFT code, HSE06 single point with band energies (76 atoms, 9 k-points, bands at 1 k-point): 6.3 min on 32 vCPUs (AMD EPYC).", "Our DFT code, r²SCAN single point with band energies (76 atoms, 30 k-points, bands at 4 k-points): 28 s on 16 vCPUs (AMD EPYC).", "Our DFT code, r²SCAN DFPT Γ-point phonons, permittivity and Born charges with their ground state (76 atoms, 12 k-points, further k-points of its own for the field's response): 6.1 min on 16 vCPUs (AMD EPYC).", "pydefect, finite-size charge corrections, 13 runs: 2 to 3 s each on 4 vCPUs (AMD EPYC), summing to 33 s.", "Its runs, timed or not, include those on the perfect crystal, and any on an element, but not those behind its hull of competing phases."]}}